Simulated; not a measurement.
{"series": "The residual resistivity of V3Si (A15) with defects, about 6 for each 100 of all the crystal's sites", "what_changes": "the defect", "about": "These values are gathered from the members' own records, and the series may have further members that aren't given here. A pair of members is compared in the methods that have both. The methods disagree on it if two put it in opposite orders, each by more than any stated margin, and it's otherwise too close to tell if one is within that margin. Signs are counted likewise. A percentage is null where the mean size is within the margin. Agreement between methods doesn't show that they're right.", "quantities": [{"quantity": "the residual resistivity, in µΩ·cm", "methods_and_checks": ["The Kubo–Greenwood formula on plane-wave DFT in VASP, with our own extrapolation from an added scattering rate η to none, in three random supercells of about 200 sites, with their atoms at rest after relaxations by a learned potential and then PBEsol. The cells' scatter leaves a value unsure by several per cent or more, in all the methods alike, so close members' order is unsure. We didn't calculate whether a crystal would hold so much disorder. We compared about 680 of our results with about 3 defects for each 100 sites, in PBEsol, with the dilute limit by another method and program, which they needn't match exactly. In hosts with ample carriers, about 530 defects with no spin gave a median of 0.99 times that limit, with four fifths between 0.78 and 1.22 times, and all between 0.3 and 2.5. Another 70 weak scatterers, whose limit is under 5 µΩ·cm, gave 0.8 to 2.3 times, and 34 that were run with spin 0.2 to 1.9. In semimetals and other hosts with few carriers, 46 gave 0.1 to 3.3 times. That leaves out the cases that we call unresolved and ten whose guests lay in another place, and no larger amount was compared. The functionals share these errors, so their spread is no bound on them. This method narrowly passed its lab check on crystals. r²SCAN (or PBEsol, for three with moments) was off by a factor of 1.32 on average, where our limit for passing is 1.35, against the measured residual resistivities of 21 crystals with 2 to 26% of vacancies or solutes. It gave 0.6 to 1.3 times the measured value, but 3.5 times for one nitride whose perfect crystal is unstable. It put in the right order all ten pairs that differ only in amount, and whose measured values differ by over 20%. None had interstitials or exchanged atoms, and none was of NiAl, TiN, Ru, Mo, Rh or Ir."], "members": [{"member": "Si on sites of V", "note": "The perfect crystal should give zero, but gives 12 µΩ·cm in r²SCAN, 15 µΩ·cm in PBEsol and 15 µΩ·cm in LDA, as the fit can take low transitions between a crystal's own bands for scattering. This value may be too high by about as much. These cells have no spin, though r²SCAN gives their host or guest moments in some of our other runs. So r²SCAN's value may not be for its own lowest state. In our other runs this crystal has imaginary harmonic phonons in PBEsol, though those hadn't converged with their meshes, and the perfect supercell's atoms moved little here. ", "r²SCAN": 124.0, "PBEsol": 116.0, "LDA": 115.0}, {"member": "V on sites of Si", "note": "The perfect crystal should give zero, but gives 12 µΩ·cm in r²SCAN, 15 µΩ·cm in PBEsol and 15 µΩ·cm in LDA, as the fit can take low transitions between a crystal's own bands for scattering. This value may be too high by about as much. These cells have no spin, though r²SCAN gives their host or guest moments in some of our other runs. So r²SCAN's value may not be for its own lowest state. In our other runs this crystal has imaginary harmonic phonons in PBEsol, though those hadn't converged with their meshes, and the perfect supercell's atoms moved little here. ", "r²SCAN": 74.0, "PBEsol": 71.6, "LDA": 70.9}, {"member": "vacancies on sites of Si", "PBEsol": 98.3, "r²SCAN": 105.0, "LDA": 96.5}, {"member": "vacancies on sites of V", "note": "Its moments began parallel, and its electrons' spins never flip. Unaligned moments or spin–orbit coupling could raise the value. r²SCAN tends to overestimate metals' moments. The perfect crystal should give zero, but gives 15 µΩ·cm in PBEsol, 12 µΩ·cm in r²SCAN and 15 µΩ·cm in LDA, as the fit can take low transitions between a crystal's own bands for scattering. This value may be too high by about as much. In our other runs this crystal has imaginary harmonic phonons in PBEsol, though those hadn't converged with their meshes, and the perfect supercell's atoms moved little here. ", "PBEsol": 106.0, "r²SCAN": 116.0, "LDA": 104.0}], "agreement": {"margin": 2.0, "all methods": {"on_each_member's_sign": {"agree": 4, "disagree": 0}, "on_each_pair's_order": {"agree": 6, "disagree": 0}}, "PBEsol against r²SCAN": {"on_each_member's_sign": {"agree": 4, "disagree": 0}, "on_each_pair's_order": {"agree": 6, "disagree": 0}, "mean_difference": -6.78, "mean_absolute_difference_as_percent_of_the_mean_size": 6.5, "mean_absolute_difference_in_changes_between_members_as_percent_of_their_mean_size": 15.0}, "LDA against r²SCAN": {"on_each_member's_sign": {"agree": 4, "disagree": 0}, "on_each_pair's_order": {"agree": 6, "disagree": 0}, "mean_difference": -8.15, "mean_absolute_difference_as_percent_of_the_mean_size": 7.8, "mean_absolute_difference_in_changes_between_members_as_percent_of_their_mean_size": 16.9}}}]}